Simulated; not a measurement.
{"formula": "Rb2K(CO3)2", "space_group": "C2/m", "property": "electric field gradients and quadrupole couplings", "method": {"name": "r²SCAN", "program": "dft", "known_error": "In our tests on 74 crystals, none a known magnet or with a U, 83 quadrupole couplings lay typically 10% from the measured ones, but small ones can be far off, and in four salts with nearly degenerate d orbitals Fe's Mössbauer splittings were mostly 1.6 to 3 times too large."}, "notes": ["The gradients are for atoms at rest. Vzz is the tensor's principal value of largest size. A coupling is the size of eQVzz/h, for the isotope's tabulated quadrupole moment Q (Stone, IAEA, INDC(NDS)-0833, 2021). A site's number counts its element's sites in the structure's order.", "The gradients are those of the magnetic state, whose order, uneven filling of the orbitals or slight distortion can give a site a gradient or an asymmetry that the structure's symmetry forbids. Where it makes a site's atoms differ, the largest is given. An NQR line leaves out the hyperfine field of that order, which would split it.", "The remaining notes are on the crystal's structure and ground state.", "r²SCAN can give a metal moments that are too large, or that the real one lacks, and can choose the wrong order."], "caution": "Some of these results are doubtful; see the notes after them.", "structure": {"cell": {"a": 10.386, "b": 5.725, "c": 7.289, "beta": 121.59}, "sites": [["Rb", "4i", 0.2032, 0, 0.6797], ["K", "2a", 0, 0, 0], ["C", "4i", 0.4474, 0, 0.252], ["O", "4i", 0.3053, 0, 0.1769], ["O", "8j", 0.0188, 0.3064, 0.288]], "relaxed_in": "r²SCAN", "starting_structure": "a calculated one from the Alexandria database"}, "values": {"sites": {"Rb": {"Vzz_1e21_V_per_m2": 4.45, "asymmetry": 0.03, "isotope": "87Rb", "quadrupole_coupling_size_MHz": 14.4, "highest_NQR_line_MHz": 7.18}, "K": {"Vzz_1e21_V_per_m2": -1.49, "asymmetry": 0.53, "Vzz_axis": "at 43° to its shortest bond (to O)", "isotope": "39K", "quadrupole_coupling_size_MHz": 2.17, "highest_NQR_line_MHz": 1.14}, "C": {"Vzz_1e21_V_per_m2": 3.03, "asymmetry": 0.03}, "O1": {"Vzz_1e21_V_per_m2": 9.3, "asymmetry": 0.3, "isotope": "17O", "quadrupole_coupling_size_MHz": 5.75, "highest_NQR_line_MHz": 1.7}, "O2": {"Vzz_1e21_V_per_m2": 9.6, "asymmetry": 0.3, "isotope": "17O", "quadrupole_coupling_size_MHz": 5.94, "highest_NQR_line_MHz": 1.75}}}, "ground_state": {"method": "r²SCAN", "program": "dft", "energy_above_hull_meV_per_atom": 21, "magnetic_order": "ferromagnetic", "kind_of_order_is_decided_in_this_method": false}, "notes_on_the_results": {"notes": ["At Rb, C, O1 and O2, a coarser mesh of k-points may change the gradient by up to a quarter, or by 0.04 × 10²¹ V/m² where it is small.", "The remaining notes are on the crystal's structure and ground state.", "The magnetic order is undecided, since a rougher run with opposed spins, which are slight within the atomic spheres, ended near or below parallel spins and wasn't followed up.", "The ground state's Fermi level lies about 0.1 eV above a gap of about 0.6 eV, with 1 electron between them for every 11 atoms, and about 0.1 eV below a gap of about 4.8 eV, with 1 hole between them for every 11 atoms. The crystal's carriers and moments are those of holes in its anions' p bands. A functional without exact exchange spreads such holes too far, and so can a hybrid on the same symmetric structure. A real crystal would probably trap them, on single anions or in bonds between two, and not be a magnetic metal."]}, "run_times": {"this_property": ["r²SCAN single point with electric field gradients, 2 runs (11 atoms, spin-polarised): 51 s (480 k-points) and 69 s (1,089 k-points) on 16 vCPUs (Intel Xeon)."]}}